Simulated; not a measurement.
{"formula": "BaLaInS4", "space_group": "P2_1/m", "property": "electronic permittivity and Born charges", "method": {"name": "HSE06 perturbation theory, with the ions held, on the structure from r²SCAN+rVV10", "program": "dft", "known_error": "In our tests of HSE06 on 19 crystals without moments, the electronic permittivity was typically 2% from the measured one, and at worst 35% too low."}, "notes": ["The indices and the reflectance, at normal incidence, hold well below the gap and above the vibrations, and the polarisability is by Clausius and Mossotti's relation. A single permittivity is a mean over directions, and the single index and the reflectance follow from the mean electronic permittivity. The principal indices are listed lowest first, and the birefringence is their spread.", "Tensors have x along a and y in the plane of a and b, and a Born tensor is that of the atom at its site's listed position, with a row for each direction of the field. An element's sites are numbered in the structure's order.", "The remaining notes are on the crystal's structure and ground state.", "The gap in r²SCAN+rVV10 is typically 20 to 30% too narrow, by our tests."], "caution": "Some of these results are doubtful; see the notes after them.", "structure": {"cell": {"a": 6.905, "b": 6.819, "c": 8.552, "beta": 107.59}, "sites": [["Ba", "2e", 0.2498, 0.25, 0.0586], ["La", "2e", 0.2235, 0.25, 0.5563], ["In", "2e", 0.7625, 0.25, 0.6813], ["S", "2e", 0.5434, 0.25, 0.401], ["S", "2e", 0.5623, 0.25, 0.8685], ["S", "4f", 0.0138, 0.514, 0.7297]], "relaxed_in": "r²SCAN+rVV10", "starting_structure": "a calculated one from the Alexandria database"}, "values": {"electronic_permittivity": 5.12, "refractive_index": 2.26, "principal_refractive_indices": [2.227, 2.248, 2.316], "birefringence": 0.089, "reflectance_below_the_gap": 0.15, "electronic_polarisability_Å3_per_formula_unit": 26.5, "electronic_permittivity_tensor": [[5.34, 0, -0.11], [0, 5.05, 0], [-0.11, 0, 4.99]], "born_charges_e": [{"site": "Ba", "mean": 2.96, "tensor": [[2.57, 0, -0.05], [0, 2.42, 0], [-0.28, 0, 3.89]]}, {"site": "La", "mean": 3.75, "tensor": [[4.47, 0, -0.44], [0, 3.52, 0], [0, 0, 3.24]]}, {"site": "In", "mean": 2.37, "tensor": [[2.78, 0, 0.11], [0, 2.32, 0], [-0.1, 0, 2.01]]}, {"site": "S1", "mean": -2.31, "tensor": [[-2.57, 0, -0.21], [0, -1.93, 0], [-0.35, 0, -2.45]]}, {"site": "S2", "mean": -2.27, "tensor": [[-2.75, 0, 0.2], [0, -1.63, 0], [0.48, 0, -2.45]]}, {"site": "S3", "mean": -2.24, "tensor": [[-2.25, 0.36, 0.19], [0.23, -2.35, 0.25], [0.12, 0.18, -2.12]]}]}, "ground_state": {"method": "r²SCAN+rVV10", "program": "dft", "energy_above_hull_meV_per_atom": 88, "magnetic_order": "none"}, "notes_on_the_results": {"notes": ["The structure's stability wasn't tested in HSE06. In r²SCAN+rVV10 a vibration at Γ is imaginary, at 75i cm⁻¹."]}, "run_times": {"this_property": ["HSE06 single point (14 atoms, 18 k-points): 20 s on 16 vCPUs (Intel Xeon).", "HSE06 DFPT permittivity and Born charges with their ground state (14 atoms, 18 k-points, further k-points of its own for the field's response): 4.8 min on 32 vCPUs (Intel Xeon).", "Together these used 2.7 vCPU-hours."]}}